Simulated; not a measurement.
{"subject": "A step of wet etching: the Si–O bond of SiF₃–OPO(OH)₂, attacked in water by water, with 3 further water molecules", "context": "The cluster is a free molecule that stands for one site of phosphosilicate glass, with no lattice to hold it. The etchant is met in rinses and every aqueous bath. Clusters and etchants are crossed systematically, so this needn't be a workable etch, and one step's rate isn't a film's etch rate.", "cluster_smiles": "O=P(O)(O)[O:2][Si:1](F)(F)F", "etchant_smiles": "[OH2:3]", "numbered_atoms": "1 is the centre, 2 leaves it, and 3 or an atom like it attacks. Protons on N, O, S and halogens are free to move, so the names are of the starting forms.", "total_charge": 0, "method": {"search": "A learned potential (OrbMol-v2), with a correction for the solvent that we fitted to DFT, searched at random for the complexes, intermediates and saddles, with protons passing directly or by way of the other molecules. It kept only paths on which the named etchant breaks the named bond, though a water may bind the centre too, and which leave the cluster's other bonds whole. So an attack by another of the molecules, on another bond or on a capping group may be faster. Most of that search ran on a quicker network that we taught to copy the potential, which then refined the lowest. All structures are closed shells, so no path by way of radicals, or of the solid's own electrons and holes, was searched.", "structures_and_vibrations": "B3LYP-D4 in PySCF, in a C-PCM continuum of water with SMD's radii (but at least 2 Å for metals), then converged the lowest candidates, followed each saddle downhill to both its ends by relaxations in short steps, and gave the vibrations, by differences of its forces. Its basis is def2-SVP on H to F, and def2-TZVP on heavier atoms without the main groups' f functions, with diffuse functions on N, chalcogens and halogens. Every structure, vibration and energy here is from DFT or beyond. ", "energies": "Final energies are single points by PySCF, in the def2-TZVPD basis with density fitting, in SMD's continuum of water at 25 °C, with SMD18's radii for Br and I and at least 2 Å for each metal. Elements past Kr have def2's scalar-relativistic core potentials, and there is no other relativity, no spin–orbit coupling and no counterpoise correction. The second continuum is C-PCM, with 1.2 times the van der Waals radii (1.32 Å for H, and at least 2.4 Å for metals) and no surface tensions. The values in a vacuum are on the same structures. There most ions with two or more negative charges don't bind their last electrons, which only the basis holds in. CCSD(T) is a composite estimate of its basis limit in a vacuum, with ωB97M-V's solvation energy added: Hartree–Fock in quadruple zeta, MP2's correlation extrapolated from triple and quadruple zeta (both by PySCF), and Psi4's DLPNO-CCSD(T) less its local MP2 in triple zeta, with its normal cut-offs, but for a tight one on pairs and looser ones on triples. The bases are jun-cc-pV(n+d)Z for H, B to F and Al to Cl, cc-pwCVnZ for the d block, and aug-cc-pwCVnZ less its highest diffuse shell for the heavier p block, with core potentials from Cu on. The d block's outer cores and the heavier p block's d shells are correlated, and other cores are frozen. On 14 small reactions of ours, the local approximation was 0.014 eV (0.6% of their mean size) from canonical CCSD(T) on average, and at most 0.04 eV (3%), and bound every complex a little too weakly.", "charges_and_bond_orders": "Charges, Wiberg's bond orders (both in intrinsic atomic orbitals) and frontier levels are ωB97M-V's in SMD. Atoms are numbered by their lines in that point's own structure, and angles are in degrees.", "free_energies": "A free energy adds to each method's energy the zero-point and thermal terms of a rigid rotor and harmonic oscillator, with Grimme's free-rotor entropy for soft modes, at 1 mol/L. Each state is the lowest arrangement that was found for it, with no symmetry number or entropy of conformers, so values are for one bond. Changes of conformer and of hydrogen bonds, the moves of protons away from an intermediate's centre or within the reactants' and products' complexes, and a metal's uptake of water are all taken to be fast.", "barriers_and_rates": "The barrier is the largest rise in free energy along the path, from the separate reactants, their complex, or any intermediate that is reached before that rise's top. B3LYP-D4, with estimated thermal terms, judges which minima off the path are so reached. But where such a minimum seemed deep enough to raise the barrier, and its way in lay within about 30 kJ/mol of that top, ωB97M-V at 25 °C settles it for all methods. Every method's barrier is along the path that is lowest by ωB97M-V, which needn't be its own lowest. Rates are Eyring's, with no tunnelling or recrossing. The continuum is that of pure water at 25 °C at every temperature, which is a rough stand-in for a hot or concentrated bath, and its own entropy is counted in the energy. Bringing molecules together costs a gas's entropy here, so a barrier from the separate reactants probably grows too fast with temperature, by roughly 15 kJ/mol in 100 K, and these rates give no reliable activation energy."}, "known_errors": "These calculations missed their check against measurements, in every method. On 31 measured rates of molecules in water, ωB97M-V's barriers are 13 kJ/mol (17%) off on average, which is over a hundredfold in rate. It orders 49 of 53 clearly different pairs of molecules' rates rightly, but its differences are about as far off as the measured ones are large. Against 19 etch rates of Si, Ge and their compounds, each taken as one site's barrier, it's 27 kJ/mol (30%) off, and orders only 16 of 21 clear pairs rightly, so it doesn't predict selectivities. Its 22 activation energies are 30 kJ/mol (51%) too low on average. No molecule tested an oxidation, fluoride's attack on Si, or any bond of Si or Ge but Si–O, and nothing tested HfO₂, ZrO₂, a low-k film or any III–V compound but AlN. For Si–O bonds, ωB97M-V's barriers are 13 kJ/mol (19%) too high on average for four methylsiloxanes with H₃O⁺ and OH⁻, but 30 (30%) too low against six etch rates of silica. In our own tests, three new searches in place of the one, with an earlier and less thorough way of following them up, moved 102 barriers by 4 kJ/mol (6%) on average, 13 of them by over 10, and by at most 26. Converging and vibrating the structures again in a triple-zeta basis on every atom moved 21 smaller cases' barriers by 1.2 kJ/mol (1.4%) on average, and by at most 4. The forces leave out the grid's response. Adding it, on a finer grid, moved 34 structures' free energies by 0.3 kJ/mol on average (0.4% of a typical barrier), and by at most 3.", "separate_reactants": {"about": "The zero of every level is the cluster alone at 1 mol/L, and the etchant together with its waters at 13.8 mol/L, which is pure water's 55.3 shared among such clusters, each in the continuum.", "cluster": {"centre": "Si6", "centre's_charge": 2.18, "centre's_neighbours": [{"atoms": "Si6–O5", "group": "O(P), which leaves", "length_ang": 1.604, "bond_order": 0.73, "charge": -0.98, "hydrogen_bonds_accepted": 0}, {"atoms": "Si6–F7", "group": "F", "length_ang": 1.577, "bond_order": 0.68, "charge": -0.56, "hydrogen_bonds_accepted": 0, "angle_from_the_leaving_atom": 111}, {"atoms": "Si6–F8", "group": "F", "length_ang": 1.576, "bond_order": 0.68, "charge": -0.56, "hydrogen_bonds_accepted": 0, "angle_from_the_leaving_atom": 109}, {"atoms": "Si6–F9", "group": "F", "length_ang": 1.578, "bond_order": 0.68, "charge": -0.56, "hydrogen_bonds_accepted": 0, "angle_from_the_leaving_atom": 112}], "highest_filled_eV": -11.696, "lowest_empty_eV": 0.515, "imaginary_modes_counted_as_real_per_cm": ["30i"]}, "etchant_with_its_waters": {"molecules": "4 H₂O", "highest_filled_eV": -11.552}}, "mechanism": "associative: the centre takes a new group, and the bond breaks afterwards", "lowest_path_found": [{"point": "the reactants' complex", "molecules": "SiHPO₄F₃⁻ + H₃O⁺ + 3 H₂O", "free_energy_at_25_C_kJ_per_mol": {"ωB97M-V": -10.2, "PBE0-D3(BJ)": -22.5, "r²SCAN-D4": -26.8, "LC-ωPBE-D3(BJ)": -14.6, "ωB97M-V in C-PCM": 0.2}, "energy_without_thermal_terms_by_ωB97M-V_kJ_per_mol": -62.3, "centre": "Si6", "centre's_charge": 2.15, "centre's_neighbours": [{"atoms": "Si6–O5", "group": "O(P), which leaves", "length_ang": 1.596, "bond_order": 0.78, "charge": -0.99, "hydrogen_bonds_accepted": 0}, {"atoms": "Si6–F7", "group": "F", "length_ang": 1.582, "bond_order": 0.67, "charge": -0.56, "hydrogen_bonds_accepted": 0, "angle_from_the_leaving_atom": 113}, {"atoms": "Si6–F8", "group": "F", "length_ang": 1.582, "bond_order": 0.67, "charge": -0.56, "hydrogen_bonds_accepted": 0, "angle_from_the_leaving_atom": 112}, {"atoms": "Si6–F9", "group": "F", "length_ang": 1.58, "bond_order": 0.67, "charge": -0.56, "hydrogen_bonds_accepted": 0, "angle_from_the_leaving_atom": 109}]}, {"point": "saddle 1", "what": "Between the two ends of its descents, Si6–O13 forms.", "unstable_mode_per_cm": "86i", "that_mode_mostly_changes": ["Si6–O13"], "free_energy_at_25_C_kJ_per_mol": {"ωB97M-V": -3.9, "PBE0-D3(BJ)": -5.5, "r²SCAN-D4": -10.6, "LC-ωPBE-D3(BJ)": -3.1, "ωB97M-V in C-PCM": 7.4}, "energy_without_thermal_terms_by_ωB97M-V_kJ_per_mol": -62.7, "centre": "Si6", "centre's_charge": 2.1, "centre's_neighbours": [{"atoms": "Si6–O5", "group": "O(P), which leaves", "length_ang": 1.607, "bond_order": 0.72, "charge": -0.98, "hydrogen_bonds_accepted": 0}, {"atoms": "Si6–F7", "group": "F", "length_ang": 1.588, "bond_order": 0.66, "charge": -0.56, "hydrogen_bonds_accepted": 0, "angle_from_the_leaving_atom": 120}, {"atoms": "Si6–F8", "group": "F", "length_ang": 1.611, "bond_order": 0.62, "charge": -0.59, "hydrogen_bonds_accepted": 0, "angle_from_the_leaving_atom": 103}, {"atoms": "Si6–F9", "group": "F", "length_ang": 1.588, "bond_order": 0.66, "charge": -0.57, "hydrogen_bonds_accepted": 0, "angle_from_the_leaving_atom": 115}, {"atoms": "Si6–O13", "group": "OH₂", "length_ang": 2.371, "bond_order": 0.19, "charge": -0.71, "hydrogen_bonds_accepted": 1, "angle_from_the_leaving_atom": 80}]}, {"point": "intermediate 1", "what": "an adduct", "molecules": "SiH₄PO₅F₃ + 3 H₂O", "free_energy_at_25_C_kJ_per_mol": {"ωB97M-V": -28.0, "PBE0-D3(BJ)": -30.8, "r²SCAN-D4": -35.6, "LC-ωPBE-D3(BJ)": -31.1, "ωB97M-V in C-PCM": -19.3}, "energy_without_thermal_terms_by_ωB97M-V_kJ_per_mol": -91.1, "centre": "Si6", "centre's_charge": 2.05, "centre's_neighbours": [{"atoms": "Si6–O5", "group": "O(P), which leaves", "length_ang": 1.652, "bond_order": 0.65, "charge": -0.98, "hydrogen_bonds_accepted": 0}, {"atoms": "Si6–F7", "group": "F", "length_ang": 1.614, "bond_order": 0.62, "charge": -0.59, "hydrogen_bonds_accepted": 0, "angle_from_the_leaving_atom": 116}, {"atoms": "Si6–F8", "group": "F", "length_ang": 1.617, "bond_order": 0.62, "charge": -0.59, "hydrogen_bonds_accepted": 0, "angle_from_the_leaving_atom": 120}, {"atoms": "Si6–F9", "group": "F", "length_ang": 1.672, "bond_order": 0.55, "charge": -0.6, "hydrogen_bonds_accepted": 1, "angle_from_the_leaving_atom": 92}, {"atoms": "Si6–O11", "group": "OH₂", "length_ang": 1.85, "bond_order": 0.45, "charge": -0.72, "hydrogen_bonds_accepted": 0, "angle_from_the_leaving_atom": 92}]}, {"point": "saddle 2", "what": "Between the two ends of its descents, H20 moves from O12 to O13.", "unstable_mode_per_cm": "543i", "that_mode_mostly_changes": ["O12–H20", "O13–H20"], "free_energy_at_25_C_kJ_per_mol": {"ωB97M-V": -18.3, "PBE0-D3(BJ)": -25.9, "r²SCAN-D4": -32.8, "LC-ωPBE-D3(BJ)": -25.0, "ωB97M-V in C-PCM": -7.0}, "energy_without_thermal_terms_by_ωB97M-V_kJ_per_mol": -74.5, "centre": "Si6", "centre's_charge": 2.04, "centre's_neighbours": [{"atoms": "Si6–O5", "group": "O(P), which leaves", "length_ang": 1.656, "bond_order": 0.64, "charge": -0.98, "hydrogen_bonds_accepted": 0}, {"atoms": "Si6–F7", "group": "F", "length_ang": 1.686, "bond_order": 0.53, "charge": -0.6, "hydrogen_bonds_accepted": 1, "angle_from_the_leaving_atom": 91}, {"atoms": "Si6–F8", "group": "F", "length_ang": 1.621, "bond_order": 0.62, "charge": -0.59, "hydrogen_bonds_accepted": 0, "angle_from_the_leaving_atom": 119}, {"atoms": "Si6–F9", "group": "F", "length_ang": 1.622, "bond_order": 0.61, "charge": -0.59, "hydrogen_bonds_accepted": 0, "angle_from_the_leaving_atom": 124}, {"atoms": "Si6–O12", "group": "OH", "length_ang": 1.807, "bond_order": 0.49, "charge": -0.77, "hydrogen_bonds_accepted": 2, "angle_from_the_leaving_atom": 88}], "other_changing_bonds": [{"atoms": "O12–H20", "length_ang": 1.221, "bond_order": 0.41}, {"atoms": "O13–H20", "length_ang": 1.201, "bond_order": 0.43}]}, {"point": "intermediate 2", "what": "an adduct", "molecules": "SiH₄PO₅F₃ + 3 H₂O", "free_energy_at_25_C_kJ_per_mol": {"ωB97M-V": -43.0, "PBE0-D3(BJ)": -46.9, "r²SCAN-D4": -51.4, "LC-ωPBE-D3(BJ)": -48.5, "ωB97M-V in C-PCM": -37.0}, "energy_without_thermal_terms_by_ωB97M-V_kJ_per_mol": -98.9, "centre": "Si6", "centre's_charge": 2.03, "centre's_neighbours": [{"atoms": "Si6–O5", "group": "O(P), which leaves", "length_ang": 1.786, "bond_order": 0.49, "charge": -0.97, "hydrogen_bonds_accepted": 0}, {"atoms": "Si6–F7", "group": "F", "length_ang": 1.628, "bond_order": 0.6, "charge": -0.6, "hydrogen_bonds_accepted": 0, "angle_from_the_leaving_atom": 90}, {"atoms": "Si6–F8", "group": "F", "length_ang": 1.682, "bond_order": 0.54, "charge": -0.64, "hydrogen_bonds_accepted": 0, "angle_from_the_leaving_atom": 178}, {"atoms": "Si6–F9", "group": "F", "length_ang": 1.625, "bond_order": 0.6, "charge": -0.6, "hydrogen_bonds_accepted": 0, "angle_from_the_leaving_atom": 87}, {"atoms": "Si6–O12", "group": "OH", "length_ang": 1.673, "bond_order": 0.68, "charge": -0.87, "hydrogen_bonds_accepted": 2, "angle_from_the_leaving_atom": 89}]}, {"point": "saddle 3", "what": "Between the two ends of its descents, Si6–O5 breaks.", "unstable_mode_per_cm": "107i", "that_mode_mostly_changes": ["O5–Si6"], "free_energy_at_25_C_kJ_per_mol": {"ωB97M-V": -22.1, "PBE0-D3(BJ)": -22.1, "r²SCAN-D4": -28.9, "LC-ωPBE-D3(BJ)": -19.1, "ωB97M-V in C-PCM": -17.9}, "energy_without_thermal_terms_by_ωB97M-V_kJ_per_mol": -81.1, "centre": "Si6", "centre's_charge": 2.06, "centre's_neighbours": [{"atoms": "Si6–O5", "group": "O(P), which leaves", "length_ang": 2.251, "bond_order": 0.24, "charge": -0.99, "hydrogen_bonds_accepted": 1}, {"atoms": "Si6–F7", "group": "F", "length_ang": 1.628, "bond_order": 0.59, "charge": -0.61, "hydrogen_bonds_accepted": 0, "angle_from_the_leaving_atom": 174}, {"atoms": "Si6–F8", "group": "F", "length_ang": 1.61, "bond_order": 0.61, "charge": -0.58, "hydrogen_bonds_accepted": 0, "angle_from_the_leaving_atom": 81}, {"atoms": "Si6–F9", "group": "F", "length_ang": 1.601, "bond_order": 0.63, "charge": -0.58, "hydrogen_bonds_accepted": 0, "angle_from_the_leaving_atom": 79}, {"atoms": "Si6–O12", "group": "OH", "length_ang": 1.603, "bond_order": 0.82, "charge": -0.92, "hydrogen_bonds_accepted": 0, "angle_from_the_leaving_atom": 87}]}, {"point": "the products' complex", "molecules": "H₃PO₄ + SiHOF₃ + 3 H₂O", "free_energy_at_25_C_kJ_per_mol": {"ωB97M-V": -31.9, "PBE0-D3(BJ)": -41.3, "r²SCAN-D4": -45.3, "LC-ωPBE-D3(BJ)": -34.8, "ωB97M-V in C-PCM": -31.6}, "energy_without_thermal_terms_by_ωB97M-V_kJ_per_mol": -81.0, "centre": "Si6", "centre's_charge": 2.13, "centre's_neighbours": [{"atoms": "Si6–O5", "group": "O(P), which leaves", "length_ang": 3.572, "bond_order": 0, "charge": -1.02, "hydrogen_bonds_accepted": 1}, {"atoms": "Si6–F7", "group": "F", "length_ang": 1.588, "bond_order": 0.66, "charge": -0.57, "hydrogen_bonds_accepted": 0}, {"atoms": "Si6–F8", "group": "F", "length_ang": 1.588, "bond_order": 0.66, "charge": -0.57, "hydrogen_bonds_accepted": 0}, {"atoms": "Si6–F9", "group": "F", "length_ang": 1.588, "bond_order": 0.65, "charge": -0.57, "hydrogen_bonds_accepted": 0}, {"atoms": "Si6–O12", "group": "OH", "length_ang": 1.587, "bond_order": 0.84, "charge": -0.93, "hydrogen_bonds_accepted": 1}]}], "barrier": {"at_25_C_kJ_per_mol": {"ωB97M-V": 20.9, "PBE0-D3(BJ)": 24.8, "r²SCAN-D4": 22.5, "LC-ωPBE-D3(BJ)": 29.4, "ωB97M-V in C-PCM": 19.1}, "range_over_the_methods_kJ_per_mol": 10.3, "that_range_as_percent_of_ωB97M-V's_barrier": 49, "by_ωB97M-V_it_runs": "from intermediate 2 to saddle 3", "its_parts_by_ωB97M-V_kJ_per_mol": {"energy_in_a_vacuum": 5.4, "the_continuum": 12.3, "zero_point_energy": 0.5, "thermal_enthalpy": -2.1, "minus_T_times_entropy": 4.8}, "the_same_rise_by_the_structures'_B3LYP-D4_kJ_per_mol": 24.1}, "rates": [{"celsius": 25, "barrier_by_ωB97M-V_kJ_per_mol": 20.9, "log10_of_the_rate_per_second_in_pure_water": {"ωB97M-V": 9.1, "PBE0-D3(BJ)": 8.4, "r²SCAN-D4": 8.9, "LC-ωPBE-D3(BJ)": 7.6, "ωB97M-V in C-PCM": 9.4}}, {"celsius": 80, "barrier_by_ωB97M-V_kJ_per_mol": 21.4, "log10_of_the_rate_per_second_in_pure_water": {"ωB97M-V": 9.7, "PBE0-D3(BJ)": 9.1, "r²SCAN-D4": 9.5, "LC-ωPBE-D3(BJ)": 8.4, "ωB97M-V in C-PCM": 10.0}}, {"celsius": 160, "barrier_by_ωB97M-V_kJ_per_mol": 22.1, "log10_of_the_rate_per_second_in_pure_water": {"ωB97M-V": 10.3, "PBE0-D3(BJ)": 9.8, "r²SCAN-D4": 10.1, "LC-ωPBE-D3(BJ)": 9.3, "ωB97M-V in C-PCM": 9.1}}], "other_minima": [{"point": "intermediate 3", "what": "an adduct", "molecules": "SiH₆PO₆F₃ + 2 H₂O", "free_energy_at_25_C_kJ_per_mol": {"ωB97M-V": -40.0, "PBE0-D3(BJ)": -36.4, "r²SCAN-D4": -44.3, "LC-ωPBE-D3(BJ)": -43.3, "ωB97M-V in C-PCM": -29.8}, "energy_without_thermal_terms_by_ωB97M-V_kJ_per_mol": -110.1, "centre": "Si6", "centre's_charge": 1.98, "centre's_neighbours": [{"atoms": "Si6–O5", "group": "O(P), which leaves", "length_ang": 1.74, "bond_order": 0.54, "charge": -0.99, "hydrogen_bonds_accepted": 0}, {"atoms": "Si6–F7", "group": "F", "length_ang": 1.664, "bond_order": 0.54, "charge": -0.63, "hydrogen_bonds_accepted": 0, "angle_from_the_leaving_atom": 172}, {"atoms": "Si6–F8", "group": "F", "length_ang": 1.683, "bond_order": 0.53, "charge": -0.6, "hydrogen_bonds_accepted": 1, "angle_from_the_leaving_atom": 93}, {"atoms": "Si6–F9", "group": "F", "length_ang": 1.659, "bond_order": 0.55, "charge": -0.63, "hydrogen_bonds_accepted": 0, "angle_from_the_leaving_atom": 91}, {"atoms": "Si6–O11", "group": "OH₂", "length_ang": 1.87, "bond_order": 0.41, "charge": -0.68, "hydrogen_bonds_accepted": 0, "angle_from_the_leaving_atom": 86}, {"atoms": "Si6–O12", "group": "OH₂", "length_ang": 1.892, "bond_order": 0.4, "charge": -0.7, "hydrogen_bonds_accepted": 0, "angle_from_the_leaving_atom": 89}]}], "ways_into_side_wells": [{"from": "intermediate 2", "to": "an adduct", "point": "saddle 4", "what": "Between the two ends of its descents, Si6–O10 forms and H22 moves from O1 to O13.", "unstable_mode_per_cm": "60i", "that_mode_mostly_changes": ["Si6–O10"], "free_energy_at_25_C_kJ_per_mol": {"ωB97M-V": -16.4, "PBE0-D3(BJ)": -17.5, "r²SCAN-D4": -26.0, "LC-ωPBE-D3(BJ)": -20.2, "ωB97M-V in C-PCM": -7.7}, "energy_without_thermal_terms_by_ωB97M-V_kJ_per_mol": -77.3, "centre": "Si6", "centre's_charge": 2.01, "centre's_neighbours": [{"atoms": "Si6–O5", "group": "O(P), which leaves", "length_ang": 1.744, "bond_order": 0.54, "charge": -0.98, "hydrogen_bonds_accepted": 0}, {"atoms": "Si6–F7", "group": "F", "length_ang": 1.661, "bond_order": 0.56, "charge": -0.59, "hydrogen_bonds_accepted": 1, "angle_from_the_leaving_atom": 88}, {"atoms": "Si6–F8", "group": "F", "length_ang": 1.672, "bond_order": 0.55, "charge": -0.63, "hydrogen_bonds_accepted": 0, "angle_from_the_leaving_atom": 169}, {"atoms": "Si6–F9", "group": "F", "length_ang": 1.625, "bond_order": 0.59, "charge": -0.6, "hydrogen_bonds_accepted": 0, "angle_from_the_leaving_atom": 94}, {"atoms": "Si6–O10", "group": "OH₂", "length_ang": 2.891, "bond_order": 0.06, "charge": -0.71, "hydrogen_bonds_accepted": 1, "angle_from_the_leaving_atom": 85}, {"atoms": "Si6–O12", "group": "OH", "length_ang": 1.699, "bond_order": 0.64, "charge": -0.84, "hydrogen_bonds_accepted": 1, "angle_from_the_leaving_atom": 87}], "other_changing_bonds": [{"atoms": "O1–H22", "length_ang": 1.473, "bond_order": 0.22}, {"atoms": "O13–H22", "length_ang": 1.051, "bond_order": 0.6}]}, {"from": "an adduct", "to": "intermediate 3", "point": "saddle 5", "what": "Between the two ends of its descents, H20 moves from O1 to O12.", "unstable_mode_per_cm": "548i", "that_mode_mostly_changes": ["O12–H20", "O1–H20"], "free_energy_at_25_C_kJ_per_mol": {"ωB97M-V": -39.0, "PBE0-D3(BJ)": -38.4, "r²SCAN-D4": -48.7, "LC-ωPBE-D3(BJ)": -44.2, "ωB97M-V in C-PCM": -33.5}, "energy_without_thermal_terms_by_ωB97M-V_kJ_per_mol": -99.0, "centre": "Si6", "centre's_charge": 1.96, "centre's_neighbours": [{"atoms": "Si6–O5", "group": "O(P), which leaves", "length_ang": 1.793, "bond_order": 0.49, "charge": -0.98, "hydrogen_bonds_accepted": 0}, {"atoms": "Si6–F7", "group": "F", "length_ang": 1.671, "bond_order": 0.54, "charge": -0.63, "hydrogen_bonds_accepted": 0, "angle_from_the_leaving_atom": 175}, {"atoms": "Si6–F8", "group": "F", "length_ang": 1.69, "bond_order": 0.52, "charge": -0.61, "hydrogen_bonds_accepted": 1, "angle_from_the_leaving_atom": 92}, {"atoms": "Si6–F9", "group": "F", "length_ang": 1.671, "bond_order": 0.54, "charge": -0.63, "hydrogen_bonds_accepted": 0, "angle_from_the_leaving_atom": 89}, {"atoms": "Si6–O11", "group": "OH₂", "length_ang": 1.919, "bond_order": 0.38, "charge": -0.68, "hydrogen_bonds_accepted": 0, "angle_from_the_leaving_atom": 87}, {"atoms": "Si6–O12", "group": "OH", "length_ang": 1.773, "bond_order": 0.52, "charge": -0.81, "hydrogen_bonds_accepted": 1, "angle_from_the_leaving_atom": 88}], "other_changing_bonds": [{"atoms": "O1–H20", "length_ang": 1.147, "bond_order": 0.47}, {"atoms": "O12–H20", "length_ang": 1.277, "bond_order": 0.35}]}, {"from": "intermediate 1", "to": "intermediate 3", "point": "saddle 6", "what": "Between the two ends of its descents, Si6–O13 forms.", "unstable_mode_per_cm": "60i", "that_mode_mostly_changes": ["Si6–O13"], "free_energy_at_25_C_kJ_per_mol": {"ωB97M-V": -14.6, "PBE0-D3(BJ)": -13.5, "r²SCAN-D4": -19.6, "LC-ωPBE-D3(BJ)": -18.4, "ωB97M-V in C-PCM": -2.8}, "energy_without_thermal_terms_by_ωB97M-V_kJ_per_mol": -69.2, "centre": "Si6", "centre's_charge": 2.04, "centre's_neighbours": [{"atoms": "Si6–O5", "group": "O(P), which leaves", "length_ang": 1.723, "bond_order": 0.56, "charge": -0.99, "hydrogen_bonds_accepted": 0}, {"atoms": "Si6–F7", "group": "F", "length_ang": 1.618, "bond_order": 0.6, "charge": -0.6, "hydrogen_bonds_accepted": 0, "angle_from_the_leaving_atom": 94}, {"atoms": "Si6–F8", "group": "F", "length_ang": 1.635, "bond_order": 0.6, "charge": -0.6, "hydrogen_bonds_accepted": 0, "angle_from_the_leaving_atom": 91}, {"atoms": "Si6–F9", "group": "F", "length_ang": 1.663, "bond_order": 0.56, "charge": -0.62, "hydrogen_bonds_accepted": 0, "angle_from_the_leaving_atom": 170}, {"atoms": "Si6–O11", "group": "OH₂", "length_ang": 1.739, "bond_order": 0.55, "charge": -0.71, "hydrogen_bonds_accepted": 0, "angle_from_the_leaving_atom": 87}, {"atoms": "Si6–O13", "group": "OH₂", "length_ang": 3.091, "bond_order": 0.04, "charge": -0.72, "hydrogen_bonds_accepted": 1, "angle_from_the_leaving_atom": 81}]}], "net_reaction": {"about": "That bond's reaction with the neutral reagent, between separate molecules in the continuum with no explicit water, each at 1 mol/L but for water, which is pure. Against eight measured equilibria, ωB97M-V's net reactions are 28 kJ/mol (109%) too favourable for the four in which HF replaces a borate's OH, and 6 (47%) off on average for the rest.", "smiles": "O + O=P(O)(O)O[Si](F)(F)F >> O=P(O)(O)O + O[Si](F)(F)F", "free_energy_at_25_C_kJ_per_mol": {"ωB97M-V": -24.4, "PBE0-D3(BJ)": -24.0, "r²SCAN-D4": -24.9, "LC-ωPBE-D3(BJ)": -23.0, "CCSD(T)": -22.6, "ωB97M-V in C-PCM": -25.2}, "energy_without_thermal_terms_by_ωB97M-V_kJ_per_mol": -8.3}, "other_saddles_or_held_points": {"about": "These are the structures' own B3LYP-D4 energies, with no thermal terms, above the reactants' complex. None is on the paths above.", "list": [{"between": ["the products' complex", "intermediate 3"], "is_a_saddle": true, "energy_kJ_per_mol": 7.3, "changing_bonds_ang": ["O–Si 2.63"]}, {"between": ["the products' complex", "an adduct"], "is_a_saddle": true, "energy_kJ_per_mol": 12.0, "changing_bonds_ang": ["O–Si 2.81"]}, {"between": ["the reactants' complex", "intermediate 2"], "is_a_saddle": true, "energy_kJ_per_mol": 15.6, "changing_bonds_ang": ["Si–O 2.32"]}]}, "starts_in_the_search": 9628, "series": ["SiF₃ bound to a glass's dopant through O, in which what changes is the group that leaves", "SiF₃–OPO(OH)₂ with each etchant"], "structures_ang": {"the separate cluster": ["O -1.404 -1.510 0.203", "P -0.027 -1.081 0.462", "O 0.473 -1.067 1.950", "O 1.030 -1.966 -0.276", "O 0.243 0.414 -0.043", "Si -0.396 1.572 -0.949", "F -1.647 2.230 -0.248", "F 0.688 2.693 -1.175", "F -0.856 1.026 -2.356", "H -0.075 -0.574 2.588", "H 1.971 -1.737 -0.157"], "the reactants' complex": ["O -0.649 -0.327 0.541", "P -0.308 1.111 0.271", "O -1.459 1.917 -0.410", "O 0.231 1.931 1.408", "O 0.856 1.086 -0.887", "Si 1.778 -0.036 -1.549", "F 0.957 -1.097 -2.386", "F 2.616 -0.841 -0.475", "F 2.801 0.652 -2.537", "O -2.051 -1.725 -1.349", "O 0.979 -1.533 2.333", "O 1.707 0.767 3.037", "O -2.590 0.722 -2.383", "H -1.932 1.459 -1.199", "H 1.111 1.319 2.353", "H -1.504 -1.300 -0.644", "H -1.418 -2.214 -1.896", "H 0.472 -2.005 3.011", "H 0.315 -1.214 1.665", "H 1.475 -0.236 2.823", "H 2.643 0.915 2.813", "H -3.546 0.878 -2.428", "H -2.484 -0.228 -2.111"], "saddle 1": ["O 1.396 -0.524 2.198", "P 1.170 0.795 1.402", "O 2.092 1.874 1.788", "O -0.334 1.233 1.528", "O 1.329 0.410 -0.135", "Si 1.532 -0.638 -1.337", "F 0.722 -2.005 -1.335", "F 3.013 -1.212 -1.064", "F 1.749 0.011 -2.769", "O -0.343 -2.349 1.846", "O -0.955 2.664 -1.069", "O -1.942 -0.562 0.531", "O -0.677 0.093 -1.790", "H -1.676 -0.437 -0.413", "H -1.024 0.558 1.211", "H -1.026 -1.859 1.328", "H 0.712 -1.292 2.062", "H -0.249 3.268 -1.347", "H -0.766 1.078 -1.662", "H -2.906 -0.459 0.571", "H -0.023 -3.051 1.258", "H -0.788 2.507 -0.122", "H -1.006 -0.103 -2.681"], "intermediate 1": ["O -0.006 -1.688 -1.743", "P 0.241 -0.246 -1.507", "O 1.182 0.401 -2.566", "O -1.054 0.648 -1.524", "O 0.947 0.016 -0.128", "Si 0.832 0.510 1.443", "F 1.674 -0.342 2.524", "F -0.202 1.685 1.852", "F 2.077 1.611 1.260", "O -0.132 -2.964 0.709", "O -0.564 -0.661 1.765", "O 2.599 2.290 -1.517", "O -2.770 0.020 0.415", "H 1.734 1.189 -2.212", "H -1.773 0.394 -0.874", "H -0.113 -2.667 -0.233", "H -0.881 -3.576 0.777", "H -0.406 -1.622 1.439", "H -1.445 -0.393 1.375", "H 2.272 3.186 -1.696", "H 2.487 2.164 -0.555", "H -3.315 0.757 0.737", "H -3.386 -0.715 0.259"], "saddle 2": ["O 0.154 1.765 -1.725", "P 0.771 0.477 -1.306", "O 1.953 0.628 -0.289", "O 1.352 -0.324 -2.506", "O -0.290 -0.459 -0.633", "Si -0.980 -1.219 0.667", "F -0.556 -2.726 0.043", "F -2.554 -1.601 0.598", "F -0.194 -1.553 2.046", "O 1.140 1.768 1.900", "O 1.347 -2.849 -2.033", "O -1.385 0.410 1.338", "O -1.936 2.211 -0.178", "H 1.589 1.446 2.698", "H 1.415 -1.338 -2.349", "H 0.243 1.378 1.935", "H 1.715 1.107 0.579", "H 0.717 -2.920 -1.287", "H 2.189 -3.188 -1.689", "H -1.713 1.328 0.604", "H -1.935 0.421 2.139", "H -1.870 3.066 0.281", "H -1.171 2.172 -0.833"], "intermediate 2": ["O -1.689 1.582 -0.333", "P -0.645 0.997 0.652", "O -1.209 -0.247 1.394", "O -0.425 2.096 1.710", "O 0.637 0.672 -0.100", "Si 1.744 -0.606 -0.675", "F 1.910 -1.134 0.856", "F 2.826 -1.771 -1.221", "F 2.738 0.580 -1.173", "O -1.704 -2.206 -0.173", "O 1.361 1.676 3.466", "O 0.519 -1.194 -1.651", "O -1.527 0.431 -2.593", "H -1.465 -1.054 0.802", "H 0.294 1.912 2.432", "H -2.557 -2.109 -0.625", "H -1.025 -1.997 -0.850", "H 1.016 1.166 4.218", "H 2.068 1.124 3.092", "H -0.770 -0.175 -2.412", "H 0.794 -1.927 -2.225", "H -1.664 1.166 -1.285", "H -1.227 1.018 -3.305"], "saddle 3": ["O -2.289 -1.670 1.130", "P -1.038 -0.719 1.024", "O -0.271 -1.101 2.313", "O -1.587 0.744 1.152", "O -0.244 -0.887 -0.240", "Si -0.834 -1.001 -2.409", "F -1.239 -1.253 -3.966", "F -2.109 -1.740 -1.763", "F 0.506 -1.878 -2.410", "O 2.080 0.683 0.060", "O 1.909 0.125 2.713", "O -0.766 0.601 -2.429", "O -0.108 2.243 -0.375", "H 0.625 -0.606 2.503", "H -1.065 1.423 0.611", "H 1.441 -0.014 -0.202", "H -2.793 -1.768 0.301", "H 2.160 0.362 1.784", "H 2.606 -0.470 3.031", "H -0.532 1.165 -1.652", "H 2.850 0.581 -0.520", "H -0.126 3.209 -0.453", "H 0.824 1.969 -0.203"], "the products' complex": ["O -2.796 -1.084 1.764", "P -1.365 -0.715 1.203", "O -0.446 -0.546 2.453", "O -1.648 0.677 0.566", "O -0.836 -1.725 0.232", "Si -0.898 0.092 -2.842", "F -0.593 -0.136 -4.383", "F -2.443 -0.205 -2.625", "F -0.697 1.649 -2.598", "O 2.120 0.483 -0.485", "O 2.057 -0.652 1.997", "O 0.052 -0.813 -1.949", "O 0.298 2.297 0.440", "H 0.571 -0.618 2.276", "H -0.856 1.349 0.536", "H 2.937 0.707 -0.956", "H -2.890 -1.999 2.083", "H 2.173 -0.296 1.080", "H 2.382 -1.566 1.965", "H -0.295 -1.230 -1.071", "H 1.563 -0.011 -1.122", "H 0.562 2.600 1.323", "H 1.050 1.743 0.113"], "intermediate 3": ["O -1.433 -0.920 -1.434", "P -0.526 -1.463 -0.371", "O 0.618 -2.390 -0.917", "O -1.249 -2.402 0.653", "O 0.156 -0.317 0.415", "Si 0.146 1.412 0.603", "F 0.199 3.074 0.551", "F -1.210 1.392 1.600", "F 1.220 1.324 1.865", "O -2.668 -0.907 2.234", "O 1.540 1.427 -0.643", "O -0.997 1.539 -0.899", "O 2.744 -0.831 -1.320", "H 1.455 -1.888 -1.145", "H -1.875 -1.891 1.274", "H -3.592 -0.788 1.962", "H -2.240 -0.039 2.078", "H 2.152 2.181 -0.632", "H 2.045 0.585 -0.860", "H -1.328 0.642 -1.248", "H -1.757 2.135 -0.796", "H 3.108 -0.795 -2.221", "H 3.491 -1.081 -0.750"], "saddle 4": ["O -1.728 1.916 -0.541", "P -0.864 1.268 0.501", "O -1.589 0.103 1.267", "O -0.488 2.314 1.605", "O 0.441 0.722 -0.107", "Si 1.399 -0.674 -0.523", "F 1.519 -1.013 1.098", "F 2.063 -2.176 -0.838", "F 2.737 0.186 -0.855", "O -0.938 -2.186 0.260", "O 1.351 1.135 3.062", "O 0.471 -0.794 -1.941", "O -1.218 0.884 -2.779", "H -1.432 -0.826 0.893", "H 0.195 1.939 2.254", "H -0.843 -2.906 0.904", "H -1.497 -2.539 -0.450", "H 1.038 0.805 3.919", "H 1.516 0.335 2.527", "H -0.500 0.176 -2.501", "H 0.640 -1.577 -2.487", "H -1.480 1.382 -1.892", "H -0.795 1.525 -3.378"], "saddle 5": ["O -1.252 -0.931 -1.303", "P -0.403 -1.480 -0.145", "O 0.732 -2.422 -0.653", "O -1.227 -2.390 0.800", "O 0.208 -0.297 0.611", "Si 0.069 1.491 0.603", "F 0.062 3.159 0.507", "F -1.406 1.435 1.427", "F 0.959 1.524 2.017", "O -2.736 -0.884 2.213", "O 1.741 1.516 -0.338", "O -0.695 1.377 -0.993", "O 2.479 -0.718 -1.670", "H 1.463 -1.902 -1.110", "H -1.896 -1.855 1.378", "H -3.659 -0.854 1.912", "H -2.365 0.000 2.004", "H 2.498 1.759 0.223", "H 2.010 0.690 -0.835", "H -1.107 0.207 -1.291", "H -1.300 2.099 -1.220", "H 2.411 -0.600 -2.633", "H 3.414 -0.921 -1.503"], "saddle 6": ["O -1.540 -0.712 3.659", "P -0.995 -0.892 2.298", "O 0.458 -1.500 2.356", "O -1.906 -1.894 1.477", "O -0.936 0.383 1.413", "Si 0.075 1.600 0.731", "F -0.973 2.802 1.003", "F 1.118 1.477 1.984", "F 1.178 2.544 -0.081", "O 0.840 1.417 -3.024", "O -0.262 0.872 -0.813", "O -1.501 -1.395 -1.138", "O 1.915 -0.846 0.296", "H 1.039 -1.335 1.547", "H -1.789 -1.819 0.490", "H -0.945 -2.035 -1.615", "H 1.809 1.446 -2.962", "H 0.215 1.140 -1.691", "H -0.769 0.001 -0.922", "H 0.583 2.292 -3.359", "H -2.314 -1.314 -1.663", "H 1.839 -1.414 -0.487", "H 2.863 -0.818 0.501"]}, "run_times": ["search by a learned potential (OrbMol-v2) plus a model of solvation, 4 runs (11 to 23 atoms): 78 to 1,144 s each on 16 vCPUs (AMD EPYC, Intel Xeon).", "convergence of saddles, with the descents to their ends, by B3LYP-D4 in C-PCM water, in PySCF, 9 runs (23 atoms): 232 to 1,119 s each on 8 vCPUs (AMD EPYC, Intel Xeon).", "relaxation of the lowest candidates by B3LYP-D4 in C-PCM water, in PySCF, 8 runs (23 atoms): 64 to 415 s each on 8 vCPUs (AMD EPYC, Intel Xeon).", "vibrations by B3LYP-D4 in C-PCM water, in PySCF, 13 runs (11 to 23 atoms): 85 to 759 s each on 16 vCPUs (AMD EPYC, Intel Xeon).", "def2-TZVPD single points in PySCF, in four functionals in SMD water, and in ωB97M-V also in C-PCM and a vacuum, 21 runs (3 to 23 atoms): 18 to 1,359 s each on 4 vCPUs (AMD EPYC, Intel Xeon).", "relaxation of the lowest candidates by B3LYP-D4 in C-PCM water, in PySCF, 5 runs (3 to 12 atoms): 16 to 437 s each on 4 vCPUs (AMD EPYC).", "vibrations by B3LYP-D4 in C-PCM water, in PySCF, 4 runs (3 to 12 atoms): 7 to 235 s each on 4 vCPUs (AMD EPYC, Intel Xeon).", "search by a learned potential (OrbMol-v2) plus a model of solvation, 3 runs (3 to 8 atoms): 10 to 161 s each on 4 vCPUs (AMD EPYC)."]}